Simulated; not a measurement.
{"formula": "Na3BeAlSi2O8", "space_group": "P2_12_12", "property": "surface energy and band edges", "of": {"face": "(0 1 1)", "termination": "2 O, with Be at 0.32 Å beneath it as cut"}, "method": {"name": "r²SCAN on a slab, with HSE06 for the band edges that are marked so", "program": "dft", "known_error": "In our tests on ten faces, ionisation energies were on average 0.4 eV off in HSE06 and 0.8 in r²SCAN, and up to 1.1 and 1.7 too low (MgO), and seven faces' affinities 0.3 and 0.4 eV off on average, and up to 0.9 and 1.2; the surface energy is untested."}, "notes": ["The band edges are the crystal's own, and leave out the face's states in the gap.", "The cut breaks 5.7 Na–O (2.29 to 2.30 Å), 2.9 Al–O (1.75 Å) and 2.9 Be–O (1.65 Å) bonds per nm², for the two new faces together.", "The slab is bare and stoichiometric. A learned potential (PET-OMat) chose its cut and starting positions, from which r²SCAN relaxed it, with its middle held. A reconstruction may have been missed.", "The remaining notes are on the crystal's structure and ground state.", "The gap in r²SCAN is typically 20 to 30% too narrow, by our tests."], "caution": "Some of these results are doubtful; see the notes after them.", "structure": {"cell": {"a": 6.843, "b": 7.173, "c": 7.282}, "sites": [["Na", "2a", 0, 0, 0.0332], ["Na", "4c", 0.2488, 0.213, 0.6765], ["Be", "2a", 0, 0, 0.4319], ["Al", "2b", 0, 0.5, 0.9648], ["Si", "4c", 0.2359, 0.8025, 0.7402], ["O", "4c", 0.0438, 0.6975, 0.8291], ["O", "4c", 0.0822, 0.1638, 0.2928], ["O", "4c", 0.174, 0.914, 0.5573], ["O", "4c", 0.2036, 0.4607, 0.1048]], "relaxed_in": "r²SCAN", "starting_structure": "a calculated one from the Materials Project", "slab": {"atoms": 90, "thickness_A": 15.3, "surface_cell": {"a": 6.84, "b": 10.22, "gamma": 90.0}}}, "values": {"surface_energy_J_per_m2": 1.06, "ionisation_energy_eV": 6.93, "electron_affinity_eV": 1.85, "ionisation_energy_hse06_eV": 7.76, "electron_affinity_hse06_eV": 1.54, "gap_at_face_eV": 3.76, "filled_surface_states_above_valence_top_eV": 1.19, "empty_surface_states_below_conduction_bottom_eV": 0.12, "tensile_surface_stress_averaged_over_directions_N_per_m": -0.1, "outer_atoms_move_out_from_slab_middle_A": {"O": -0.11}}, "ground_state": {"method": "r²SCAN", "program": "dft", "energy_above_hull_meV_per_atom": 0, "magnetic_order": "none"}, "notes_on_the_results": {"notes": ["The surface stress isn't converged with thickness: a thinner slab gives 0.3 N/m."]}, "run_times": {"this_property": ["The learned potential PET-OMat, first guess at the structure, which DFT may not use (30 atoms): 28 s on 4 vCPUs (AMD EPYC).", "The learned potential PET-OMat, screening and relaxations of candidate slabs, 5 runs: from 5.2 min (at most 128 atoms, 1 face) to 34 min (at most 128 atoms, 12 faces) on 16 vCPUs (AMD EPYC), summing to 65 min.", "r²SCAN relaxation in a fixed cell (60 atoms, 6 k-points, cell with vacuum, 5 steps): 63 s on 4 vCPUs (Intel Xeon 6975P-C).", "r²SCAN relaxation in a fixed cell, 5 runs (cell with vacuum): from 11 s (60 atoms, 9 k-points, 5 steps) to 52 s (90 atoms, 9 k-points, 5 steps) on 16 vCPUs, summing to 2.9 min.", "r²SCAN single point, 6 runs: from 18 s (30 atoms, 30 k-points) to 46 s (60 atoms, 6 k-points, cell with vacuum) on 4 vCPUs (Intel Xeon), summing to 3.0 min.", "r²SCAN single point, 5 runs (cell with vacuum): from 13 s to 43 s (both of those: 90 atoms, 9 k-points) on 16 vCPUs, summing to 2.4 min.", "r²SCAN single point with band energies, 3 runs (90 atoms, cell with vacuum): from 30 s (6 k-points, bands at 14 k-points) to 97 s (9 k-points, bands at 16 k-points) on 16 vCPUs, summing to 3.1 min.", "r²SCAN single point with band energies (30 atoms, 3×3×3 k-mesh, bands at 1 k-point): 17 s on 4 vCPUs (Intel Xeon).", "HSE06 single point with band energies (30 atoms, 3×3×3 k-mesh, bands at 1 k-point): 35 s on 16 vCPUs (Intel Xeon).", "HSE06 single point, 2 runs (60 atoms, 4 k-points, cell with vacuum): 44 to 73 s each on 16 vCPUs (Intel Xeon).", "Together these used 20 vCPU-hours.", "These runs were for 3 cuts of its faces together."]}}